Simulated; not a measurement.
{"formula": "C15H11ClO", "space_group": "P-1", "property": "band gap", "method": {"name": "HSE06, without phonons or spin–orbit coupling, but for the values that name the coupling", "program": "dft", "known_error": ""}, "notes": ["Coordinates of k are in the reciprocal axes of the conventional cell."], "values": {"band_gap_eV": 3.01, "gap_type": "direct", "valence_top_at": "zone-boundary point k = (0.5, 0.5, 0.5)", "conduction_bottom_at": "zone-boundary point k = (0.5, 0.5, 0.5)", "least_direct_gap_eV": 3.01, "band_gap_with_spin_orbit_eV": 3.01}, "structure": {"cell": {"a": 5.787, "b": 7.421, "c": 12.98, "alpha": 81.84, "beta": 88.54, "gamma": 86.06}, "sites": [["C", "2i", 0.0079, 0.1529, 0.1687], ["C", "2i", 0.0125, 0.7837, 0.5496], ["C", "2i", 0.0723, 0.8029, 0.736], ["C", "2i", 0.0773, 0.1674, 0.3485], ["C", "2i", 0.0948, 0.2802, 0.6219], ["C", "2i", 0.1576, 0.2608, 0.5232], ["C", "2i", 0.1662, 0.3099, 0.8046], ["C", "2i", 0.2316, 0.0776, 0.1555], ["C", "2i", 0.241, 0.3331, 0.7], ["C", "2i", 0.3028, 0.0923, 0.3364], ["C", "2i", 0.3019, 0.3574, 0.8818], ["C", "2i", 0.3773, 0.0463, 0.2404], ["C", "2i", 0.411, 0.5435, 0.2479], ["C", "2i", 0.4556, 0.4071, 0.675], ["C", "2i", 0.4868, 0.5681, 0.1444], ["H", "2i", 0.001, 0.2523, 0.8248], ["H", "2i", 0.0821, 0.7483, 0.3541], ["H", "2i", 0.2464, 0.7437, 0.7262], ["H", "2i", 0.2405, 0.3388, 0.9619], ["H", "2i", 0.2474, 0.4839, 0.2679], ["H", "2i", 0.2899, 0.0438, 0.0803], ["H", "2i", 0.3344, 0.2772, 0.4955], ["H", "2i", 0.3817, 0.5271, 0.0848], ["H", "2i", 0.4201, 0.0678, 0.4014], ["H", "2i", 0.4494, 0.014, 0.7692], ["H", "2i", 0.4828, 0.5738, 0.4051], ["O", "2i", 0.222, 0.7787, 0.5302], ["Cl", "2i", 0.1744, 0.809, 0.9382]], "relaxed_in": "r²SCAN+rVV10", "starting_structure": "a measured one from the Crystallography Open Database"}, "ground_state": {"method": "r²SCAN+rVV10", "program": "dft", "energy_above_hull_meV_per_atom": 209, "band_gap_eV": 2.31, "magnetic_order": "none"}, "notes_on_the_results": {"notes": ["The conduction bands are as low at a point near k = (0.31, 0.41, −0.33), to within 0.01 eV.", "Spin–orbit coupling doesn't change the gap in r²SCAN on this structure, and so is taken not to change HSE06's."]}, "run_times": {"this_property": ["HSE06 single point with band energies (56 atoms, 18 k-points, bands at 7 k-points): 54 s on 32 vCPUs (Intel Xeon).", "r²SCAN single point, 2 runs (56 atoms): 10 s (18 k-points) and 17 s (80 k-points) on 16 vCPUs (Intel Xeon).", "r²SCAN single point with band energies, 3 runs (56 atoms, 18 k-points): from 13 s (bands at 15 k-points) to 27 s (bands at 39 k-points) on 16 vCPUs (Intel Xeon), summing to 67 s.", "r²SCAN+SOC single point with band energies (56 atoms, 18 k-points, with a search for the band edges over many further k-points): 59 s on 16 vCPUs (Intel Xeon).", "Together these used 70 vCPU-minutes.", "Of these, the runs added for a study of the band edges with spin–orbit coupling (methods run: r²SCAN, r²SCAN+SOC) used 41 vCPU-minutes.", "A calculation may also rest on runs that weren't added for it."]}}